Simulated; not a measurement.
{"formula": "C8H5BrCl3N3", "space_group": "P2_1/m", "property": "effective masses", "method": {"name": "r²SCAN+rVV10 without spin–orbit coupling or phonons, as the bare bands' conductivity masses, averaged over each edge's carriers at 300 K", "program": "The DFT code and BoltzTraP2 26.3.1"}, "notes": ["A carrier's mass is the harmonic mean over directions.", "The distance to the next band is the least at one k-point, among the states within 0.1 eV of the edge.", "A density-of-states mass gives the effective density of states at 300 K, and can lie under the conductivity mass where a band isn't parabolic.", "Values are capped at 50 mₑ. A heavier mass is only rough, and the interpolation's noise can make it far too light.", "Coordinates of k are in the reciprocal axes of the conventional cell.", "The remaining notes are on the crystal's structure and ground state.", "A measured crystal that otherwise matches it is reported with a distortion to a lower symmetry, which the calculated one lacks.", "In a crystal of molecules, the gap in r²SCAN+rVV10 was typically 35 to 45% narrower than by G₀W₀ in our tests."], "values": {"electron_mass_mₑ": 3.4, "electron_masses_by_direction_mₑ": {"along a": 1.5, "along b": 4.9, "normal to the ab plane": "over 50"}, "electron_density_of_states_mass_mₑ": 6.1, "effective_density_of_conduction_states_at_300_K_per_cm3": 3.8e+20, "conduction_bottom_at": "near k = (0.5, 0.42, −0.5)", "distance_to_the_next_conduction_band_eV": 0.0, "hole_mass_mₑ": 15, "hole_masses_by_direction_mₑ": {"along b": 6.7, "at 7° from [101]": 35, "at 25° from a": "over 50"}, "hole_density_of_states_mass_mₑ": 11, "effective_density_of_valence_states_at_300_K_per_cm3": 9.3e+20, "valence_top_at": "zone-boundary point k = (0, 0, 0.5)", "distance_to_the_next_valence_band_eV": 0.0}, "structure": {"cell": {"a": 7.286, "b": 6.56, "c": 11.15, "beta": 91.38}, "sites": [["C", "2e", 0.0081, 0.25, 0.089], ["C", "2e", 0.1144, 0.25, 0.3217], ["C", "2e", 0.2391, 0.25, 0.2269], ["C", "2e", 0.5594, 0.25, 0.9297], ["C", "2e", 0.7219, 0.25, 0.0119], ["C", "2e", 0.7828, 0.25, 0.3886], ["C", "2e", 0.9069, 0.25, 0.9823], ["C", "2e", 0.9293, 0.25, 0.2962], ["H", "2e", 0.1641, 0.25, 0.4137], ["H", "2e", 0.3857, 0.25, 0.2455], ["H", "2e", 0.433, 0.25, 0.9799], ["H", "4f", 0.4393, 0.6153, 0.1281], ["N", "2e", 0.1876, 0.25, 0.113], ["N", "2e", 0.7032, 0.25, 0.1321], ["N", "2e", 0.8754, 0.25, 0.1783], ["Br", "2e", 0.0116, 0.25, 0.8314], ["Cl", "2e", 0.8743, 0.25, 0.5376], ["Cl", "4f", 0.3556, 0.5254, 0.6287]], "relaxed_in": "r²SCAN+rVV10", "starting_structure": "a measured one from the Crystallography Open Database"}, "ground_state": {"method": "r²SCAN+rVV10", "program": "dft", "energy_above_hull_meV_per_atom": 317, "magnetic_order": "none"}, "notes_on_the_results": {"notes": ["Electrons, whose edge lies at a point near k = (0.5, 0.42, −0.5): 1.51 mₑ along a, 4.88 along b and 54 normal to the ab plane, with a harmonic mean of 3.38. Their density-of-states mass, with all bands and valleys, is 6.07 mₑ. At the edge's own wavevector, the next band lies 0.03 eV higher. Among the states within 0.1 eV of the edge, that vertical distance falls to zero.", "Holes, whose edge lies at the zone-boundary point k = (0, 0, 0.5): 6.71 mₑ along b, 35.4 at 7° from [101] and 59 at 25° from a, with a harmonic mean of 15.4. Their density-of-states mass, with all bands and valleys, is 11.1 mₑ. At the edge's own wavevector, the next band lies 0.07 eV lower. Among the states within 0.1 eV of the edge, that vertical distance falls to zero.", "The remaining notes are on the crystal's structure and ground state.", "Its volume ends 5% smaller than in the measured structure from which it began. The calculation leaves out thermal and zero-point expansion.", "The crystal's relaxation began in space group P2_1 with 40 atoms in the primitive cell, and ended within 0.03 Å of the higher symmetry of space group P2_1/m."], "on_the_method": {"known_error": "We have no test on crystals of molecules or on bands as narrow as its electrons' and holes', whose masses depend strongly on the functional, and whose real carriers often hop as small polarons."}}, "run_times": {"this_property": ["r²SCAN+rVV10 single point with band energies, 6 runs (40 atoms, 18 k-points): from 11 s (bands at 2 k-points) to 66 s (bands at 320 k-points) on 16 vCPUs, summing to 4.2 min.", "BoltzTraP2, band interpolation and Boltzmann transport (40 atoms, 5 bands, 409 irreducible k-points): 3 s on 4 vCPUs (AMD EPYC).", "Together these used 68 vCPU-minutes."]}}